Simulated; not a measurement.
{"formula": "LaRhBi2", "space_group": "P4/nmm", "property": "a calculation that gave no result", "of": {"calculation": "magnetocrystalline anisotropy", "settings": {"functional": "r2SCAN", "self-consistent": false}}, "method": {"name": "magnetocrystalline anisotropy, for the crystal as relaxed in r²SCAN+rVV10", "program": "dft"}, "notes": ["The remaining notes are on the crystal's structure and ground state.", "The magnetic orders were compared without spin–orbit coupling, which is strong on Rh, and can change which is lowest."], "caution": "The crystal's structure or ground state is in some doubt; see the notes after the results.", "structure": {"origin_choice": 2, "cell": {"a": 4.6, "c": 10.019}, "sites": [["La", "2c", 0.25, 0.25, 0.2356], ["Rh", "2a", 0.75, 0.25, 0], ["Bi", "2b", 0.75, 0.25, 0.5], ["Bi", "2c", 0.25, 0.25, 0.8499]], "relaxed_in": "r²SCAN+rVV10", "starting_structure": "a calculated one from the Alexandria database"}, "ground_state": {"method": "r²SCAN+rVV10", "program": "dft", "energy_above_hull_meV_per_atom": 21, "magnetic_order": "ferromagnetic", "kind_of_order_is_decided_in_this_method": false}, "notes_on_the_results": {"notes": ["The anisotropy is not settled, since the spins' response to spin–orbit coupling could not be solved.", "The remaining notes are on the crystal's structure and ground state.", "The magnetic order is undecided, since the lowest states are too close to rank with confidence. DFT often gives a metal weak moments that the real one lacks, so this one's may not be real."]}, "run_times": {"this_calculation": ["r²SCAN single point with force-theorem magnetic anisotropy, stopped by an error (8 atoms, 216 k-points, spin-polarised): 36 s on 16 vCPUs (AMD EPYC)."]}}